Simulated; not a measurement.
{"film": "Mo", "face": "Mo(110)", "precursor": "Mo(CH2CHCH2)Cp(CO)2", "co_reactants": ["NH3"], "abbreviations": {"CpH": "cyclopentadiene, C5H6", "Cp": "cyclopentadienyl, C5H5"}, "about": "A calculated cycle of thermal atomic layer deposition (ALD), in growth on one face of the film itself, so it says nothing of nucleation on another material. Its values are calculated, and use a measurement only where they say so. The precursor and the process may never have been tried, and volatility wasn't calculated. * marks an adsorbed species, (g) a gas and (s) a solid. Formulas show which atoms are joined, and no multiple bonds.", "caveat": "In rev-vdW-DF2's tests of this slab with Cl, CO and an adatom, a finer k-mesh than the energies' moved an energy of adsorption by up to 0.03 eV (1.5%), a wider cell (where the site was the same) by 0.02 eV (0.8%), and more held layers by 0.02 eV (0.9%), where the percentages are of those energies' mean size. ", "series": ["Thermal ALD on Mo(110) with NH3, in which the metal's precursor changes", "Thermal ALD on Mo(110) from Mo(CH2CHCH2)Cp(CO)2, in which the co-reactant changes", "Thermal ALD from Mo(CH2CHCH2)Cp(CO)2 and NH3, in which the film or its face changes"], "conditions": "Mo(CH2CHCH2)Cp(CO)2 at 10 Pa for 2 s, then NH3 at 100 Pa for 10 s, each followed by 5 s in vacuum.", "method": {"slab": "The slab was cut from the crystal at rev-vdW-DF2's lattice (a = 3.149 Å), and is 6.7 Å thick, with its lowest 50% of atoms held.", "dft": "Plane-wave PAW DFT in our DFT code. Each adsorbed fragment and each step was calculated alone on a slab about 11 to 14 Å wide. Learned potentials proposed poses and paths, and rev-vdW-DF2 gave the structures and the adsorbates' harmonic vibrations. r²SCAN+rVV10, optB88-vdW and RPBE are single points on those. optB88-vdW is close kin to rev-vdW-DF2, so their agreement shows little. RPBE has no dispersion, and can leave a molecule unbound on those structures, which acts as a false barrier to its landing, so its kinetics means little for bulky precursors.", "network": "The steps were listed by rule: the loss of each ligand, the scissions of small fragments, chosen transfers of H and of ligands, and the ways to volatile products. A step outside that list may be faster. A metal complex or silane that any of our cycles doses is taken only in the pose in which it lands, even where a step makes it on the face. Some have a form that is lower by 0.2 to about 2 eV, so such a step can be far too slow. A larger ligand breaks down only by the one or two routes that a rough search with the learned potential PET-MAD found easiest, and takes H in one order. That choice matters: for one Ru precursor, adding other cycles' carbon fragments cut the growth 7 to 600 times, and the precursor's own deposition thousands of times.", "rates": "Harmonic transition-state theory, on the adsorbates' own modes less a saddle's lowest, with those under 50 cm⁻¹ raised to that, and ideal gases with their full entropy. There's no tunnelling, and equivalent paths count once. Diffusion and a molecule's landing in its adsorbed state are assumed to have no barrier. An atom joins or leaves a solid, with no barrier, as a bare adatom. On a flat face a lone one usually lies well above the solid, so the last ligand may leave more easily at a real step or island. A metal atom can also do so with one of the face's O, as at a kink, and in a further run with one halogen. Either can give etching, which may or may not be real. Where DFT's layers of a compound film's own elements, or of Al or Zn, gather into islands, atoms also pass straight between those and the solids, which can speed etching as well as growth, though a step's values are a lone adatom's. Other atoms first have to leave theirs.", "simulation": "Our own mean-field rate equations, with 15 sites a nm² and nothing fitted to measurements, ran from the clean face for up to 100 cycles. Residues can go on building up for thousands, so even a growth that isn't marked as still changing may later fall, or stop. By-products never return, one with a metal, Si or B but no C or H leaves no faster than its vapour pressure in that functional allows (where it isn't also a reactant, and the calculated solids and 100 Pa of O2 can make it up; RPBE's is often many powers of ten above the others', and can give false etching), and the face keeps its structure. In a cycle, residues stay on top and block the face, and a solid that their chemical potentials favour is only noted. The precursor was also run by itself, on the steps that all its cycles on this face share, and once more with its metal's carbides, nitrides, oxides and phosphides free to grow and one atomic layer of the film within reach. Any carbon of its own can also become graphite, with no barrier, in a third such run, and in no other. In those three its own O, and its N except on a nitride, are crowded as its other fragments are. No other solid has a surface of its own, so the model can miss the growth of an oxide that ends a real window. The cycles ended sooner only where they repeated exactly, or were very slow to integrate. Any others are marked as still changing if their deposit varied by over 5% plus 0.005 atoms a nm² in the last 30, unless they swing. A swing's mean can depend on the time steps. Bare foreign adatoms that are under 1e-20 a site name no solid, unless the face also holds islands of them, or bare carbon chains.", "crowding": "A fragment's binding weakens as in DFT's layers of it, or of one with the same two or more atoms other than H, and steeply beyond the densest, which a small cell can make too sharp for a large ligand. Any other, and NH3, is raised by the layer's spreading pressure times its van der Waals footprint, and if it's volatile by at most its binding. Any attraction in DFT's layers is left out, unless single atoms gather into islands. A gas with a calculated vapour pressure counts as volatile above 1e-4 Pa, a sharp switch that can itself start or stop the growth. Only this cycle's own layers lend their curves, so another cycle on this face may crowd the same fragment differently. A molecule that may lie on top of the layer takes almost no room, so one that evaporates slowly can pile up past a layer. A metal complex's saddle is raised as its reactants are, and any other by the mean of its two sides. There are no hydrogen bonds between unlike species, so NH3 and H2O are hindered too much. In 5678 of our rev-vdW-DF2 calculations of a fragment or a saddle in a layer of another, made after this rule was chosen, the mean rise was 0.52 eV, and 0.80 eV by this rule, whose mean error was 0.50 eV (77% of the rises' mean size). 40% of those layers were of O, CO, Cl or F, and 75% on pure metals. A full layer can jam, since a step's products need their whole size in it, which can give a false lack of growth. Growth can be very sensitive to those sizes: making one residue 7% smaller cut one cycle's a hundredfold, and giving fragments that differ only in H their own sizes, in place of one, moved some onsets by over 200 K, in several functionals alike. The model also assumes that H crowds only H, that bare metal atoms crowd only each other, that a co-reactant's own O, N, halogen, Si, B, Al or Zn species crowd only each other (but for O beside a halide or oxide precursor), and that all the rest crowd each other. In DFT's layers those groups do crowd each other. The assumption stands in for a real layer's defects and for reactions on top of it, so the groups' amounts can add up to more than a real face holds. One further run has a single group. Where a layer was calculated in two cells, and its lone fragment binds more strongly in the wider one than in the narrower, that gain is left out, as is any smaller repulsion."}, "checks_against_measurements": ["This model missed our pass mark against published processes (70% of each outcome right, and temperatures within 50 K, better than guessing their median and 75% in order). So did an earlier version, whose cases guided its changes. It ran at its own doses, on flat faces, and is fitted to no case, but wasn't built blind to any. Growth counted, self-limited or not, at any temperature that the paper tried, unless one foreign solid stayed favoured. The figures are rev-vdW-DF2's. Its new cases are too few for a pass. Of 6 processes that grew the metal, it grew it in 3, but all of those are just old cases with one more dose. In 6 that grew an oxide or a nitride, it grew no metal, but nothing else either. For 7 precursors, its temperatures of decomposition were a mean 219 K from the published ones (42% of the absolute temperature; +162 K with its sign), or 120 K (23%; +40 K) if their carbon can become graphite, against 85 K for guessing their median. Many of the published ones are only upper bounds, and one is disputed. On the old cases, which are no test of the changes, it grew the metal in 19 of the 24 that did (RPBE in 4, and rev-vdW-DF2 in 2 if every adsorbate crowds every other), and wrongly in 3 of the 11 that didn't. It was off by 78 K (16%; +58 K) in 18 lowest reported temperatures of growth, against 47 K for guessing, and by 267 K (50%; +255 K) in 8 of decomposition, or 126 K (24%; +37 K) with graphite, against 86 K. Temperatures outside 50 to 650 °C count as those ends, and without graphite 9 of the 15 precursors didn't decompose below 650 °C. Most of the processes that grew the metal burn the ligands of Ru, Rh or Ir, and none confirms the model's growth from a chloride, or of a silicide or an aluminide.", "Against the tabulated enthalpies of 26 whole reactions of 12 precursors (halides, carbonyls and RuO₄), for each molecule of precursor, the mean absolute error was 1.57 eV (47% of the mean size) in rev-vdW-DF2, 1.59 (47%) in r²SCAN+rVV10, 1.94 (57%) in optB88-vdW and 1.76 (52%) in RPBE. Every one was too far uphill in every method, so the methods' spread doesn't show this error. VASP repeated three of them in all but RPBE, and was a further 0.05 to 0.36 eV uphill (2% to 13% of the error). In rev-vdW-DF2, 93 differences between them of over 0.3 eV (5.1 on average) were 15% off, and 95% had the right sign. So rev-vdW-DF2 missed our pass mark (0.5 eV and 15%). For 3 that burn two precursors' ligands, the mean absolute error was 5.53 eV (8.9% of the mean size) in rev-vdW-DF2, 4.46 (7.1%) in r²SCAN+rVV10, 5.67 (9.1%) in optB88-vdW and 4.88 (7.8%) in RPBE. So rev-vdW-DF2 missed our pass mark (the same).", "Against 15 barriers of small molecules on Ru, Rh, Ir and NiAl, derived from measurements (three are those of functionals that match molecular beams, one of them RPBE), the mean absolute error was 0.41 eV (46% of the mean size) in rev-vdW-DF2, 0.50 (55%) in r²SCAN+rVV10, 0.35 (39%) in optB88-vdW and 0.16 (18%) in RPBE. On average rev-vdW-DF2 put the 7 from the gas 0.56 eV (77%) too low, the 5 splittings on the surface 0.29 eV (31%) too low and the 3 recombinations 0.28 eV (22%) too high. In rev-vdW-DF2, 29 differences between them of over 0.2 eV (0.87 on average) were 58% off, and 86% had the right sign. So rev-vdW-DF2 missed our pass mark (0.2 eV and 25%, with differences under 50% off and 85% right in sign). RPBE met it. Trends between faces are barely tested. No measured case had a halogen, a precursor or a large ligand, or was on Mo or a silicide.", "Against 9 binding energies of H, O and small molecules on Ru, Rh and Ir, derived from measurements, the mean absolute error was 0.33 eV (29% of the mean size) in rev-vdW-DF2, 0.49 (43%) in r²SCAN+rVV10, 0.33 (29%) in optB88-vdW and 0.29 (25%) in RPBE. In rev-vdW-DF2, all of them were too strong. RPBE's error is mostly that of NH₃ and two alkanes, which it binds too weakly or not at all. In rev-vdW-DF2, 7 differences between them of over 0.2 eV (0.61 on average) were 25% off, and 100% had the right sign. So rev-vdW-DF2 missed our pass mark (0.2 eV and 25%, with differences under 50% off and 85% right in sign). Trends between faces are barely tested. No measured case had a halogen, a precursor or a large ligand, or was on Mo or a compound."], "this_network": {"fragments": 90, "steps": {"with a saddle": 135, "with no saddle on their lowest proposed path": 2, "with an estimated top": 5}, "layers": 19}, "how_steps_are_given": "Each functional's list is the reaction energy and the barrier (electronic, in eV), and log10 of the rate constant per second at 200, 300 and 400 °C. All are for the bare face, and count from reactants that lie apart, so crowding changes them. A rate is the constant times each reactant's coverage, and a landing's is for one site at its dose's pressure. The bonds and the prefactor are rev-vdW-DF2's, and the prefactor goes with the electronic barrier at 300 °C. The lists of fastest steps rank only scissions, chosen transfers and desorption, and not additions or most other reverse steps, which may be faster.", "cycle": {"simulation": "rev-vdW-DF2's at 625 °C", "outcome": "self-limited growth, with solid MoC favoured", "its last cycle's balance for each Mo atom, to two figures, without traces but with side reactions, which an endless supply of gas can make huge": "Mo(CH2CHCH2)Cp(CO)2(g) + 1900 NH3(g) → Mo(s) + 8 HCN(g) + 2 CO(g) + 2800 H2(g) + 940 N2(g)", "route": "One closed route along that cycle's net flows, for one unit of Mo. Others run beside it, so its net reaction needn't be the balance.", "net": {"reaction": "Mo(CH2CHCH2)Cp(CO)2(g) + 8 NH3(g) → Mo(s) + 8 HCN(g) + 2 CO(g) + 13 H2(g)", "electronic energy, and free energy at 200, 300 and 400 °C with each gas at 1 bar, in eV": {"rev-vdW-DF2": [18.69, 6.53, 4.64, 2.73], "r²SCAN+rVV10": [20.72, 8.56, 6.67, 4.75], "optB88-vdW": [17.82, 5.66, 3.77, 1.85], "RPBE": [17.33, 5.17, 3.28, 1.36]}, "agreement": "The functionals agree on the sign at 300 °C, where they differ by up to 3.39 eV, or 74% of its mean size.", "by_other_methods": {"about": "Enthalpy at 298 K, partly from measurement. The gases and the solid's free atoms are in each method, in Gaussians, with rev-vdW-DF2's vibrations. The atoms condense by their elements' measured enthalpies of sublimation (CRC Handbook, 2000), and a compound forms from its elements in rev-vdW-DF2. It has no spin–orbit coupling, whose lowering of a heavy atom would put deposition further downhill. No rate or simulation uses it. Against the tabulated enthalpies of 12 reductions of gaseous halides and oxides by H₂, the mean absolute error was 0.46 eV (20% of the mean size) in ωB97M-V, 0.55 (23%) in ωB97M(2) and 0.35 (15%) in CCSD(T). So ωB97M-V missed our pass mark (0.5 eV and 15%). On the 26 reactions by which the slabs' methods were checked, the mean absolute error was 0.72 eV (21% of the mean size) in ωB97M-V, 0.85 (25%) in ωB97M(2) and 0.32 (9.4%) in CCSD(T). On the 3 that burn ligands, the mean absolute error was 1.68 eV (2.7% of the mean size) in ωB97M-V, 1.68 (2.7%) in ωB97M(2) and 0.32 (2.1%) in CCSD(T) (on the 1 that gave a value). No scored case had Rh or Ir.", "enthalpy_at_25_°C_eV": {"CCSD(T)": 13.8, "ωB97M-V": 14.56, "ωB97M(2)": 14.61}}}, "doses": [{"dose": "Mo(CH2CHCH2)Cp(CO)2", "sum": "Mo(CH2CHCH2)Cp(CO)2(g) → Mo(s) + 2 CO(g) + 5 H2(g) + 3 C2* + 2 C*", "steps": [{"step": "Mo(CH2CHCH2)Cp(CO)2(g) → Mo(CH2CHCH2)Cp(CO)2*", "rev-vdW-DF2": [-5.17, 0.0, 3.7, 3.7, 3.6], "r²SCAN+rVV10": [-5.74, 0.0, 3.7, 3.7, 3.6], "optB88-vdW": [-4.85, 0.0, 3.7, 3.7, 3.6], "RPBE": [-2.33, 0.0, 3.7, 3.7, 3.6]}, {"step": "Mo(CH2CHCH2)Cp(CO)2* → MoCp(CO)2* + CH2CHCH2*", "note": "Its top isn't a converged saddle, but is held where a learned potential's was.", "rev-vdW-DF2": [-1.34, 0.14, 11.3, 11.6, 11.8], "r²SCAN+rVV10": [-1.46, 0.15, 11.2, 11.5, 11.7], "optB88-vdW": [-1.33, 0.1, 11.7, 11.9, 12.1], "RPBE": [-1.49, 0.12, 11.5, 11.7, 11.9], "log10_prefactor": 12.8}, {"step": "MoCp(CO)2* → Mo(CO)2* + (Cp)*", "note": "Its top is the highest of several saddles.", "rev-vdW-DF2": [0.6, 1.7, -4.0, -1.1, 1.0], "r²SCAN+rVV10": [0.62, 1.82, -5.3, -2.1, 0.1], "optB88-vdW": [0.7, 1.77, -4.7, -1.7, 0.5], "RPBE": [0.88, 2.12, -8.5, -4.8, -2.2], "bonds_at_the_saddle": "Mo–C 2.86 Å", "log10_prefactor": 13.9}, {"step": "(Cp)* → CHCHCHCHCH*", "rev-vdW-DF2": [-0.53, 0.63, 6.7, 7.8, 8.6], "r²SCAN+rVV10": [-0.61, 0.65, 6.6, 7.7, 8.5], "optB88-vdW": [-0.52, 0.66, 6.4, 7.6, 8.4], "RPBE": [-0.46, 0.69, 6.2, 7.4, 8.2], "bonds_at_the_saddle": "C–C 2.00 Å", "log10_prefactor": 13.4}, {"step": "CHCHCHCHCH* → CHCHCCHCH* + H*", "rev-vdW-DF2": [-0.44, 0.43, 10.5, 11.0, 11.4], "r²SCAN+rVV10": [-0.53, 0.4, 10.7, 11.2, 11.6], "optB88-vdW": [-0.42, 0.48, 9.9, 10.5, 11.0], "RPBE": [-0.38, 0.49, 9.8, 10.5, 10.9], "bonds_at_the_saddle": "C–H 1.54 Å", "log10_prefactor": 14.8}, {"step": "CHCHCCHCH* → CHCHCCH* + CH*", "rev-vdW-DF2": [-0.7, 0.56, 7.8, 8.7, 9.4], "r²SCAN+rVV10": [-0.83, 0.51, 8.3, 9.2, 9.8], "optB88-vdW": [-0.64, 0.67, 6.5, 7.7, 8.6], "RPBE": [-0.72, 0.61, 7.2, 8.2, 9.0], "bonds_at_the_saddle": "C–C 1.90 Å", "log10_prefactor": 13.6}, {"step": "Mo(CO)2* → Mo(CO)* + CO*", "rev-vdW-DF2": [0.5, 0.5, 8.6, 9.3, 9.9], "r²SCAN+rVV10": [0.55, 0.55, 8.2, 9.3, 9.9], "optB88-vdW": [0.44, 0.44, 9.0, 9.7, 10.2], "RPBE": [0.39, 0.39, 8.8, 9.6, 10.1], "bonds_at_the_saddle": "Mo–C 3.05 Å", "log10_prefactor": 13.7}, {"step": "CHCHCCH* → C2H2* + CHC*", "rev-vdW-DF2": [-0.95, 0.41, 8.9, 9.6, 10.1], "r²SCAN+rVV10": [-1.09, 0.4, 9.0, 9.7, 10.2], "optB88-vdW": [-0.95, 0.46, 8.4, 9.2, 9.8], "RPBE": [-0.97, 0.46, 8.4, 9.2, 9.8], "bonds_at_the_saddle": "C–C 1.85 Å", "log10_prefactor": 13.2}, {"step": "CH2CHCH2* → CH2CHCH* + H*", "rev-vdW-DF2": [-0.37, 0.53, 9.2, 10.0, 10.6], "r²SCAN+rVV10": [-0.41, 0.58, 8.7, 9.6, 10.3], "optB88-vdW": [-0.37, 0.54, 9.1, 9.9, 10.5], "RPBE": [-0.35, 0.57, 8.9, 9.7, 10.4], "bonds_at_the_saddle": "C–H 1.76 Å", "log10_prefactor": 14.7}, {"step": "CH2CHCH* → CHCHCH* + H*", "rev-vdW-DF2": [-0.43, 0.39, 10.3, 10.8, 11.2], "r²SCAN+rVV10": [-0.51, 0.4, 10.2, 10.7, 11.1], "optB88-vdW": [-0.37, 0.41, 10.0, 10.6, 11.0], "RPBE": [-0.35, 0.4, 10.1, 10.7, 11.1], "bonds_at_the_saddle": "C–H 1.53 Å", "log10_prefactor": 14.2}, {"step": "CHCHCH* → C2H2* + CH*", "rev-vdW-DF2": [-1.16, 0.17, 11.2, 11.5, 11.7], "r²SCAN+rVV10": [-1.32, 0.15, 11.5, 11.8, 11.9], "optB88-vdW": [-1.18, 0.18, 11.1, 11.5, 11.7], "RPBE": [-1.22, 0.16, 11.4, 11.6, 11.9], "bonds_at_the_saddle": "C–C 1.84 Å", "log10_prefactor": 13.1}, {"step": "Mo(CO)* → Mo* + CO*", "rev-vdW-DF2": [0.2, 0.2, 11.1, 11.5, 11.8], "r²SCAN+rVV10": [0.17, 0.2, 10.9, 11.4, 11.7], "optB88-vdW": [0.16, 0.16, 11.9, 12.1, 12.3], "RPBE": [0.12, 0.12, 12.6, 12.9, 13.1], "bonds_at_the_saddle": "Mo–C 2.77 Å", "log10_prefactor": 13.3}, {"step": "C2H2* → CHC* + H*", "times": "2", "rev-vdW-DF2": [-0.03, 1.07, 3.5, 5.3, 6.5], "r²SCAN+rVV10": [-0.08, 1.12, 3.0, 4.8, 6.1], "optB88-vdW": [-0.01, 1.1, 3.2, 5.0, 6.3], "RPBE": [0.01, 1.12, 3.0, 4.9, 6.2], "bonds_at_the_saddle": "C–H 1.69 Å", "log10_prefactor": 14.7}, {"step": "CHC* → C2* + H*", "times": "3", "rev-vdW-DF2": [-0.15, 1.0, 3.8, 5.5, 6.6], "r²SCAN+rVV10": [-0.21, 1.02, 3.6, 5.3, 6.5], "optB88-vdW": [-0.14, 1.05, 3.3, 5.1, 6.3], "RPBE": [-0.1, 1.05, 3.3, 5.0, 6.3], "bonds_at_the_saddle": "C–H 1.39 Å", "log10_prefactor": 14.3}, {"step": "CO* → CO(g)", "times": "2", "rev-vdW-DF2": [1.97, 1.97, -4.7, -1.1, 1.4], "r²SCAN+rVV10": [2.17, 2.17, -6.7, -2.8, -0.1], "optB88-vdW": [1.91, 1.91, -4.0, -0.5, 1.8], "RPBE": [1.45, 1.45, 0.9, 3.5, 5.3], "log10_prefactor": 16.2}, {"step": "CH* → C* + H*", "times": "2", "rev-vdW-DF2": [-0.01, 1.11, 2.3, 4.2, 5.5], "r²SCAN+rVV10": [-0.03, 1.18, 1.5, 3.5, 4.9], "optB88-vdW": [0.04, 1.17, 1.6, 3.6, 5.0], "RPBE": [0.16, 1.24, 0.9, 3.0, 4.5], "bonds_at_the_saddle": "C–H 1.53 Å", "log10_prefactor": 13.9}, {"step": "2 H* → H2*, with no saddle by assumption", "times": "5", "note": "Many starts of H2* fell apart as they relaxed on the learned potential PET-MAD, so the simulation lets it split and rejoin with no saddle, beside any path that has one. DFT didn't test that.", "reaction_energy_eV": {"rev-vdW-DF2": 1.01, "r²SCAN+rVV10": 1.13, "optB88-vdW": 0.99, "RPBE": 0.95}}, {"step": "H2* → H2(g)", "times": "5", "rev-vdW-DF2": [0.4, 0.4, 10.5, 11.1, 11.6], "r²SCAN+rVV10": [0.49, 0.49, 9.5, 10.3, 10.9], "optB88-vdW": [0.35, 0.35, 11.0, 11.6, 11.9], "RPBE": [0.21, 0.21, 12.6, 12.8, 13.0], "log10_prefactor": 14.7}, {"step": "Mo* → Mo(s)", "reaction_energy_eV": {"rev-vdW-DF2": -1.12, "r²SCAN+rVV10": -1.18, "optB88-vdW": -1.03, "RPBE": -0.99}}]}, {"dose": "NH3", "sum": "8 NH3(g) + 3 C2* + 2 C* → 8 HCN(g) + 8 H2(g)", "steps": [{"step": "NH3(g) → NH3*", "times": "8", "rev-vdW-DF2": [-1.12, 0.0, 5.3, 5.2, 5.2], "r²SCAN+rVV10": [-1.21, 0.0, 5.3, 5.2, 5.2], "optB88-vdW": [-1.12, 0.0, 5.3, 5.2, 5.2], "RPBE": [-0.67, 0.0, 5.3, 5.2, 5.2]}, {"step": "C2* → 2 C*", "times": "3", "rev-vdW-DF2": [0.13, 1.78, -5.2, -2.0, 0.3], "r²SCAN+rVV10": [0.1, 1.82, -5.6, -2.3, 0.1], "optB88-vdW": [0.21, 1.78, -5.1, -1.9, 0.4], "RPBE": [0.35, 1.74, -4.7, -1.5, 0.7], "bonds_at_the_saddle": "C–C 2.06 Å", "log10_prefactor": 13.7}, {"step": "NH3* → NH2* + H*", "times": "8", "rev-vdW-DF2": [-0.83, 0.76, 5.8, 6.9, 7.7], "r²SCAN+rVV10": [-0.9, 0.78, 5.7, 6.8, 7.6], "optB88-vdW": [-0.82, 0.82, 5.2, 6.4, 7.3], "RPBE": [-0.65, 0.92, 4.1, 5.5, 6.5], "bonds_at_the_saddle": "N–H 1.33 Å", "log10_prefactor": 13.6}, {"step": "NH2* → NH* + H*", "times": "8", "rev-vdW-DF2": [-0.92, 0.52, 9.3, 10.0, 10.5], "r²SCAN+rVV10": [-1.03, 0.5, 9.5, 10.1, 10.6], "optB88-vdW": [-0.89, 0.59, 8.5, 9.3, 9.9], "RPBE": [-0.81, 0.62, 8.2, 9.1, 9.7], "bonds_at_the_saddle": "N–H 1.27 Å", "log10_prefactor": 14.5}, {"step": "NH* → H* + N*", "times": "8", "rev-vdW-DF2": [-0.2, 1.16, 2.6, 4.5, 5.9], "r²SCAN+rVV10": [-0.25, 1.21, 2.1, 4.1, 5.5], "optB88-vdW": [-0.2, 1.22, 2.0, 4.0, 5.4], "RPBE": [-0.2, 1.19, 2.4, 4.3, 5.7], "bonds_at_the_saddle": "N–H 1.30 Å", "log10_prefactor": 14.8}, {"step": "C* + N* → CN*", "times": "8", "rev-vdW-DF2": [0.51, 1.96, -7.7, -4.1, -1.5], "r²SCAN+rVV10": [0.58, 2.09, -9.1, -5.2, -2.5], "optB88-vdW": [0.52, 1.95, -7.5, -4.0, -1.4], "RPBE": [0.43, 1.84, -6.4, -3.0, -0.6], "bonds_at_the_saddle": "C–N 1.88 Å", "log10_prefactor": 13.2}, {"step": "CN* + H* → HCN*", "times": "8", "rev-vdW-DF2": [0.12, 1.24, 0.5, 2.8, 4.4], "r²SCAN+rVV10": [0.18, 1.32, -0.4, 2.1, 3.8], "optB88-vdW": [0.11, 1.25, 0.4, 2.7, 4.3], "RPBE": [0.08, 1.24, 0.5, 2.8, 4.4], "bonds_at_the_saddle": "C–H 1.65 Å", "log10_prefactor": 13.7}, {"step": "HCN* → HCN(g)", "times": "8", "rev-vdW-DF2": [3.36, 3.36, -18.3, -12.1, -7.8], "r²SCAN+rVV10": [3.65, 3.65, -21.4, -14.7, -10.0], "optB88-vdW": [3.23, 3.23, -16.9, -11.0, -6.8], "RPBE": [2.58, 2.58, -9.9, -5.2, -1.9], "log10_prefactor": 17.4}, {"step": "2 H* → H2*, with no saddle by assumption", "times": "8", "values": "as above"}, {"step": "H2* → H2(g)", "times": "8", "values": "as above"}]}]}, "competing_reactions": {"fastest_steps_of_each_reactant_and_ligand": {"Mo(CH2CHCH2)Cp(CO)2*": [{"step": "Mo(CH2CHCH2)Cp(CO)2* → MoCp(CO)2* + CH2CHCH2*", "values": "as above"}, {"step": "Mo(CH2CHCH2)Cp(CO)2* → Mo(CH2CHCH)Cp(CO)2* + H*", "rev-vdW-DF2": [-1.14, 0.46, 9.8, 10.5, 11.0], "r²SCAN+rVV10": [-1.17, 0.46, 9.8, 10.5, 10.9], "optB88-vdW": [-1.14, 0.51, 9.3, 10.1, 10.6], "RPBE": [-1.17, 0.54, 9.0, 9.8, 10.4], "bonds_at_the_saddle": "C–H 1.59 Å", "log10_prefactor": 14.5}, {"step": "Mo(CH2CHCH2)Cp(CO)2* → Mo(CH2CHCH2)Cp(CO)* + CO*", "rev-vdW-DF2": [-0.02, 0.38, 8.9, 9.7, 10.2], "r²SCAN+rVV10": [-0.06, 0.42, 8.5, 9.3, 9.9], "optB88-vdW": [-0.1, 0.35, 9.3, 9.9, 10.4], "RPBE": [-0.27, 0.4, 8.7, 9.5, 10.0], "bonds_at_the_saddle": "Mo–C 2.74 Å", "log10_prefactor": 13.0}, {"step": "Mo(CH2CHCH2)Cp(CO)2* → Mo(CH2CHCH2)Cp(CO)2(g)", "rev-vdW-DF2": [5.17, 5.17, -35.8, -26.0, -19.1], "r²SCAN+rVV10": [5.74, 5.74, -41.9, -31.0, -23.4], "optB88-vdW": [4.85, 4.85, -32.4, -23.2, -16.7], "RPBE": [2.33, 2.33, -5.5, -1.0, 2.2], "log10_prefactor": 19.5}], "NH3*": [{"step": "NH3* + N* → NH2* + NH*", "rev-vdW-DF2": [-0.63, 0.58, 7.3, 8.1, 8.7], "r²SCAN+rVV10": [-0.65, 0.62, 7.0, 7.8, 8.4], "optB88-vdW": [-0.62, 0.6, 7.1, 7.9, 8.5], "RPBE": [-0.45, 0.7, 6.1, 7.1, 7.8], "bonds_at_the_saddle": "N–H 1.22 Å, N–H 1.45 Å", "log10_prefactor": 13.2}, {"step": "NH3* → NH2* + H*", "values": "as above"}, {"step": "NH3* → NH3(g)", "rev-vdW-DF2": [1.12, 1.12, 4.3, 6.2, 7.5], "r²SCAN+rVV10": [1.21, 1.21, 3.3, 5.4, 6.8], "optB88-vdW": [1.12, 1.12, 4.3, 6.2, 7.4], "RPBE": [0.67, 0.67, 9.1, 10.2, 10.8], "log10_prefactor": 16.0}], "CH2CHCH2*": [{"step": "CH2CHCH2* → CH2CHCH* + H*", "values": "as above"}], "(Cp)*": [{"step": "(Cp)* → CHCHCHCHCH*", "values": "as above"}, {"step": "(Cp)* → cyclo[CCHCHCHCH]* + H*", "rev-vdW-DF2": [-0.31, 0.75, 6.2, 7.3, 8.2], "r²SCAN+rVV10": [-0.41, 0.75, 6.2, 7.4, 8.2], "optB88-vdW": [-0.29, 0.8, 5.7, 6.9, 7.8], "RPBE": [-0.27, 0.78, 5.9, 7.1, 8.0], "bonds_at_the_saddle": "C–H 1.51 Å", "log10_prefactor": 14.0}], "CO*": [{"step": "CO* → C* + O*", "rev-vdW-DF2": [-1.73, 0.83, 3.9, 5.4, 6.4], "r²SCAN+rVV10": [-1.88, 0.9, 3.1, 4.7, 5.8], "optB88-vdW": [-1.71, 0.82, 4.0, 5.4, 6.4], "RPBE": [-1.4, 1.03, 1.8, 3.6, 4.9], "bonds_at_the_saddle": "C–O 1.88 Å", "log10_prefactor": 12.7}, {"step": "CO* → CO(g)", "values": "as above"}]}, "the_precursor_alone": {"about": "One dose and purge of the precursor on the clean face at 400 °C, in rev-vdW-DF2's simulation.", "gases_given_off_less_taken_up_per_nm2": {"H2(g)": 4.1, "Mo(CH2CHCH2)Cp(CO)2(g)": -1.6}, "left_on_each_nm2": {"C2*": 2.4, "MoCp(CO)2*": 1.5, "C*": 0.51, "O*": 0.16}, "one_of_its_routes": "Mo(CH2CHCH2)Cp(CO)2(g) → MoCp(CO)2* + 5/2 H2(g) + 3/2 C2*", "steps": [{"step": "Mo(CH2CHCH2)Cp(CO)2(g) → Mo(CH2CHCH2)Cp(CO)2*", "values": "as above"}, {"step": "Mo(CH2CHCH2)Cp(CO)2* → MoCp(CO)2* + CH2CHCH2*", "values": "as above"}, {"step": "CH2CHCH2* → CH2CHCH* + H*", "values": "as above"}, {"step": "CH2CHCH* → CHCHCH* + H*", "values": "as above"}, {"step": "CHCHCH* → C2H2* + CH*", "values": "as above"}, {"step": "C2H2* → CHC* + H*", "values": "as above"}, {"step": "CHC* → C2* + H*", "values": "as above"}, {"step": "CH* → C* + H*", "values": "as above"}, {"step": "2 C* → C2*", "times": "1/2", "rev-vdW-DF2": [-0.13, 1.65, -4.3, -1.3, 0.9], "r²SCAN+rVV10": [-0.1, 1.72, -5.0, -1.9, 0.4], "optB88-vdW": [-0.21, 1.57, -3.5, -0.6, 1.4], "RPBE": [-0.35, 1.39, -1.5, 1.1, 2.8], "bonds_at_the_saddle": "C–C 2.06 Å", "log10_prefactor": 13.2}, {"step": "2 H* → H2*, with no saddle by assumption", "times": "5/2", "values": "as above"}, {"step": "H2* → H2(g)", "times": "5/2", "values": "as above"}]}, "by_thermodynamics": {"about": "Each reactant's most favourable overall reaction by itself or with the film, whatever its rate, among the calculated solids and this network's gases, by rev-vdW-DF2's free energy at 300 °C.", "Mo(CH2CHCH2)Cp(CO)2": {"reaction": "20 Mo(s) + Mo(CH2CHCH2)Cp(CO)2(g) → 10 Mo2C(s) + MoO2(s) + 5 H2(g)", "electronic energy, and free energy at 200, 300 and 400 °C with each gas at 1 bar, in eV": {"rev-vdW-DF2": [-9.21, -12.23, -12.58, -12.96], "r²SCAN+rVV10": [-8.45, -11.48, -11.83, -12.21], "optB88-vdW": [-8.87, -11.89, -12.24, -12.62], "RPBE": [-5.31, -8.34, -8.69, -9.06]}, "agreement": "The functionals agree on the sign at 300 °C, where they differ by up to 3.89 eV, or 34% of its mean size."}, "NH3": {"reaction": "2 Mo(s) + NH3(g) → Mo2N(s) + 3/2 H2(g)", "electronic energy, and free energy at 200, 300 and 400 °C with each gas at 1 bar, in eV": {"rev-vdW-DF2": [-0.29, -0.78, -0.82, -0.86], "r²SCAN+rVV10": [-0.12, -0.61, -0.64, -0.69], "optB88-vdW": [-0.35, -0.84, -0.88, -0.92], "RPBE": [0.37, -0.12, -0.16, -0.2]}, "agreement": "The functionals agree on the sign at 300 °C, where they differ by up to 0.72 eV, or 115% of its mean size."}}, "decomposition_in_the_gas": {"method": "Single points in Gaussian bases in our DFT code, on PBE0-D3(BJ) structures, for the single steps that a search with the learned potential OrbMol-v2 found likeliest. Saddles have transition-state theory's rates, and bonds that break without one a ceiling, from rejoining at every collision. The rates are for 10 Pa of the vapour in 100 Pa of N2, and are forward ones alone, so less is lost where the products rejoin. Surfaces, chains and routes of several steps aren't counted, and can be far faster. Against 5 measured rates of silanes' and aluminium alkyls' eliminations at high pressure, the rates were off by a mean factor of 18.1 in ωB97M-V, 19.8 in PBE0-D3(BJ) and 86.0 in r²SCAN-D4. As free-energy barriers, in ωB97M-V, 8 differences between them of over 0.2 eV (0.68 on average) were 29% off, and 100% had the right sign. So ωB97M-V missed our pass mark (tenfold, with differences under 50% off and 85% right in sign). No transition metal's rate was checked, nor the slowing at low pressure. These rates aren't in the simulation.", "Mo(CH2CHCH2)Cp(CO)2": {"fastest_at_400_°C": "Mo(CH2CHCH2)Cp(CO)2 → Mo(CH2CHCH2)Cp(CO) + CO", "log10 of a ceiling on the calculated channels' forward rate per second at 200, 300 and 400 °C": {"ωB97M-V": [-2.1, 1.5, 4.0], "PBE0-D3(BJ)": [-6.0, -1.7, 1.3], "r²SCAN-D4": [-6.8, -2.4, 0.7], "ωB97M(2)": [-4.1, -0.2, 2.6], "CCSD(T)": [-3.4, 0.4, 3.1]}}, "NH3": {"fastest_at_400_°C": "NH3 → NH2 + H", "log10 of a ceiling on the calculated channels' forward rate per second at 200, 300 and 400 °C": {"ωB97M-V": [-38.2, -29.6, -23.6], "PBE0-D3(BJ)": [-36.8, -28.6, -22.7], "r²SCAN-D4": [-36.3, -28.1, -22.3], "ωB97M(2)": [-38.4, -29.8, -23.8], "CCSD(T)": [-37.9, -29.4, -23.5]}}}}, "simulated_growth": {"about": "Simulated every 25 °C. Growth is the metal's atoms a nm² in the last cycle, and counts from 0.15. It's unlimited, as in chemical vapour deposition, if it's over 30 or if a dose of the precursor by itself still deposits over a quarter as much after 200 to 1,900 s of it, on the shared steps, which lack any traps or routes that this cycle's add. That deposit may then still be changing, by tenfold or more. What one reactant deposits otherwise is named at about that share, and etching is a net loss of the metal. Such rates assume an endless supply of gas. Self-limited growth needn't be saturated, since the cycle may clear the residues that stop a reactant by itself. A window is where growth is self-limited, the metal's share of the deposit is within 9 at.% of the film's, the precursor doesn't go on depositing with its residues, and no foreign solid is named. One is named only if it's favoured at the end of every dose (in unlimited growth, of the precursor's), among the elements and the incomplete set of compounds, nearly all binary, that were calculated. The face also has to hold over one atom a nm² of each of its foreign elements, even if only in whole ligands, so a solid may be favoured within a window too. Of several, the one that gains most for each of its atoms is named, though another may be more stable. All four functionals put every checked deposition from a halide, a carbonyl or RuO4 too far uphill, by about half of its enthalpy's mean size, so a lack of growth, or etching, may be false even where they agree.", "doubt": "As the precursor lands, a ligand already lets go of much of its hold on the metal, so its binding includes that, and its first barriers aren't those of the whole molecule. Whether a search finds such a form is partly chance, and can make similar precursors' binding differ by over 2 eV. The precursor's carbon has no sink in the model's main runs, so any that stays shuts the face, and limits the growth by assumption. A lack of deposition by the precursor alone, or a window's upper end, is therefore no sign that it's stable. In the other limit, if its carbon can also become graphite with no barrier, which may be too easy, the precursor alone first goes on depositing at 525 °C in rev-vdW-DF2. Only bare C atoms and chains become graphite, so any other fragments can jam the face, and delay that by over 100 K.", "rev-vdW-DF2": {"outcomes": {"50 to 350 °C": "no growth of Mo, with solid C favoured", "375 to 400 °C": "no growth of Mo, with solid MoC favoured", "425 to 500 °C": "no growth of Mo, with solid C favoured", "525 to 600 °C": "no growth of Mo, with solid MoC favoured", "625 to 650 °C": "self-limited growth, with solid MoC favoured"}, "°C": [100, 150, 200, 250, 300, 350, 400], "Mo in a cycle": [0, 0, 0, 0, 0, 0, 0], "Mo from the precursor alone, with no sink for its carbon": [0, 0, 0, 0, 0, 0, 0], "Mo from the precursor alone, if its residues can form solids, and its carbon graphite, with no barrier": [0, 0, 0, 0, 0, 0, 0], "C left in broken ligands by its first dose": [4.9, 4.8, 4.7, 4.7, 4.8, 4.8, 5.2], "at_400_°C_where_the_cycles_give_no_growth": {"left_on_each_nm2": {"N*": 8.7, "MoCp(CO)2*": 2.3, "O*": 0.14}, "most_limiting_step": "MoCp(CO)2* → MoCp(CO)* + CO*, in the dose and purge of NH3. Its barrier on the bare face is 0.92 eV. Made ten times faster both ways, it raises the growth a few cycles later from 8.1e-06 to 6.3e-05, the most of 2 tried that pile up no residue. Over the last 20 of 200 more cycles the mean growth is 9e-05 with that haste, and 4.4e-06 without."}}, "r²SCAN+rVV10": {"outcomes": {"50 to 375 °C": "no growth of Mo, with solid C favoured", "400 to 425 °C": "no growth of Mo, with solid MoN favoured", "450 °C": "no growth of Mo, with solid MoC favoured", "475 to 550 °C": "no growth of Mo, with solid C favoured", "575 to 650 °C": "no growth of Mo, with solid MoC favoured"}, "°C": [100, 150, 200, 250, 300, 350, 400], "Mo in a cycle": [0, 0, 0, 0, 0, 0, 0], "Mo from the precursor alone, with no sink for its carbon": [0, 0, 0, 0, 0, 0, 0], "Mo from the precursor alone, if its residues can form solids, and its carbon graphite, with no barrier": [0, 0, 0, 0, 0, 0, 0], "C left in broken ligands by its first dose": [4.9, 4.8, 4.7, 4.7, 4.7, 4.8, 4.9], "at_400_°C_where_the_cycles_give_no_growth": {"left_on_each_nm2": {"N*": 10, "MoCp(CO)2*": 2.4, "O*": 0.053}, "most_limiting_step": "The face is still slowly filling with C and O, of which the doses remove less than they bring."}}, "optB88-vdW": {"outcomes": {"50 to 350 °C": "no growth of Mo, with solid C favoured", "375 °C": "no growth of Mo, with solid MoC favoured", "400 to 525 °C": "no growth of Mo, with solid C favoured", "550 to 575 °C": "self-limited growth, with solid C favoured", "600 to 650 °C": "self-limited growth, with solid MoC favoured"}, "°C": [100, 150, 200, 250, 300, 350, 400], "Mo in a cycle": [0, 0, 0, 0, 0, 0, 0.054], "Mo from the precursor alone, with no sink for its carbon": [0, 0, 0, 0, 0, 0, 0], "Mo from the precursor alone, if its residues can form solids, and its carbon graphite, with no barrier": [0, 0, 0, 0, 0, 0, 0], "C left in broken ligands by its first dose": [4.9, 4.7, 4.7, 4.7, 4.8, 4.9, 5.4], "at_400_°C_where_the_cycles_give_no_growth": {"left_on_each_nm2": {"N*": 8.1, "C2*": 3.0, "MoCp(CO)2*": 1.1, "C*": 1.0}, "most_limiting_step": "NH3* + N* → NH2* + NH*, in the dose and purge of NH3. Its barrier on the bare face is 0.60 eV. Made ten times faster both ways, it raises the growth a few cycles later from 0.054 to 0.32, the most of 29 tried that pile up no residue. Over the last 20 of 200 more cycles the mean growth is 0.32 with that haste, and 0.054 without."}}, "RPBE": {"outcomes": {"50 to 625 °C": "no growth of Mo, with solid C favoured", "650 °C": "no growth of Mo, with solid Mo2C favoured"}, "°C": [100, 150, 200, 250, 300, 350, 400], "Mo in a cycle": [0, 0, 0, 0, 0, 0, 0], "Mo from the precursor alone, with no sink for its carbon": [0, 0, 0, 0, 0, 0, 0], "Mo from the precursor alone, if its residues can form solids, and its carbon graphite, with no barrier": [0, 0, 0, 0, 0, 2.4, 21], "C left in broken ligands by its first dose": [4.5, 4.5, 4.5, 4.5, 4.6, 5.3, 8.5], "at_400_°C_where_the_cycles_give_no_growth": {"left_on_each_nm2": {"N*": 7.8, "C2*": 5.7, "C*": 0.95, "O*": 0.096}, "most_limiting_step": "NH3* + N* → NH2* + NH*, in the dose and purge of NH3. Its barrier on the bare face is 0.70 eV. Made ten times faster both ways, it raises the growth a few cycles later from 0.001 to 0.002, the most of 3 tried that pile up no residue. Over the last 20 of 200 more cycles the mean growth is 0.0041 with that haste, and 0.00063 without."}}, "rev-vdW-DF2, if every adsorbate crowds every other": {"50 to 100 °C": "no growth of Mo, with solid MoC favoured", "125 to 650 °C": "no growth of Mo, with solid C favoured"}}, "one_simulated_cycle": {"about": "Cycle 5 of rev-vdW-DF2's simulation at 625 °C, on each nm². Only the largest amounts are given.", "doses": [{"dose": "Mo(CH2CHCH2)Cp(CO)2", "gases_given_off_less_taken_up": {"H2(g)": 0.82, "CO(g)": 0.33, "Mo(CH2CHCH2)Cp(CO)2(g)": -0.16, "N2(g)": 0.098}, "left_after_its_purge": {"N*": 6.7, "C2*": 6.3, "C*": 1.6}}, {"dose": "NH3", "gases_given_off_less_taken_up": {"H2(g)": 460, "NH3(g)": -310, "N2(g)": 150, "HCN(g)": 1.3}, "left_after_its_purge": {"N*": 6.9, "C2*": 5.2, "C*": 2.4}}]}, "simulated_window_up_to_400_°C": {"rev-vdW-DF2": "none", "r²SCAN+rVV10": "none", "optB88-vdW": "none", "RPBE": "none", "agreement": "No functional has one.", "rev-vdW-DF2, if every adsorbate crowds every other": "none"}}